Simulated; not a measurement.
{"material": "amorphous Si₀.₈Ga₀.₂O₁.₃₈N₀.₃₅ on 4H-SiC", "family": "amorphous insulators on GaN and silicon carbide", "design": {"channel": "4H-SiC", "host": "Si", "guest": "Ga", "share": 0.2, "nitrogen": 0.2}, "what": "one cell of amorphous Si₀.₈Ga₀.₂O₁.₃₈N₀.₃₅", "formula": "Ga9N15O61Si35", "method": "Quenched from the melt with the learned potential PET-MAD, which also gave the vibrations, and relaxed with its cell in r²SCAN (our DFT code). The gap with vibrations is from one snapshot, so its difference from the gap at rest is noisy. A gap is at Γ. It passes over one filled level for every 20 anions, and up to as many empty ones that are spread over fewer than ten atoms. The optical permittivity is from r²SCAN in VASP.", "check_against_measurements": {"summary": "Barriers for holes were compared with 18 photoemission values from three groups, mostly of simple oxides on GaN. A change of insulator within one group's values was 0.63 eV off, against 1.03 eV for predicting no change, but among the metal oxides alone it was hardly better than predicting no change. Barriers for electrons failed the same check (1.6 eV off, no better than no change), and oxynitrides, the interface's own dipole and the other properties are unchecked.", "properties": {"barrier for holes": {"bar": "missed, with an error in a change of 0.63 eV, where 0.5 was allowed and predicting no change gives 1.03", "least_change_taken_as_resolved": "0.65 eV"}}, "failed": {"barrier for electrons": "an error in a change of 1.63 eV, against a bar of 0.50 and 1.60 for predicting no change"}}, "known_limit": "Against 12 measured cases on GaN and SiC, ten of this method's conduction edges were within about 0.8 eV, as often high as low. MgO's was about 3 eV too low, and that of an oxide of Al and Ti 1.5 eV too high. So a change in the barrier for electrons between insulators was no better than predicting none.", "caveats": ["By our own rule, a cell is partly crystallised if its cations' strongest Bragg peak is over half a perfect crystal's. Glassy ones have 0.15 to 0.4 of it, and some lie between.", "The hybrid's gaps of these glasses can miss those of real films by about 2 eV either way. Silica's is 9.9 eV against a measured 8.9 (Afanas'ev and Stesmans, 2000), and MgO's barriers on GaN are 2.3 eV for holes and 0.1 for electrons, against a measured 1.2 and 2.8 (Supardan and colleagues, 2019)."], "quench_ps": 13.8, "partly_crystallised": false, "density_g_cm3": 2.801, "optical_permittivity_zz": 2.619, "gap_ev": {"r2scan": 4.123, "hse06": 5.215, "dielectric_dependent_pbe0": 7.256, "dielectric_dependent_pbe0_with_vibrations": 6.988}, "cations": {"Ga": {"anions_around": 3.667, "median_bond_angstrom": 1.845}, "Si": {"anions_around": 4.0, "median_bond_angstrom": 1.64}}, "largest_force_left_ev_angstrom": 0.043, "structure_from_learned_potential": {"lattice_angstrom": [[11.926, 0.0, 0.0], [0.0, 11.926, 0.0], [0.0, 0.0, 11.926]], "sites_fractional": [["O", 0.5226, 0.5253, 0.581], ["O", 0.2026, 0.932, 0.4633], ["O", 0.8639, 0.6479, 0.532], ["N", 0.5169, 0.1376, 0.5851], ["O", 0.4007, 0.7162, 0.591], ["Si", 0.9932, 0.9422, 0.6727], ["Ga", 0.6599, 0.8039, 0.6502], ["O", 0.8105, 0.695, 0.3277], ["O", 0.4343, 0.0617, 0.2824], ["O", 0.2429, 0.7368, 0.4252], ["O", 0.1867, 0.277, 0.7593], ["O", 0.7218, 0.8615, 0.8847], ["Si", 0.5788, 0.8561, 0.4358], ["O", 0.6287, 0.5556, 0.2468], ["Ga", 0.0844, 0.1658, 0.7606], ["O", 0.8397, 0.059, 0.2256], ["Ga", 0.0377, 0.2598, 0.0295], ["O", 0.03, 0.6777, 0.3679], ["O", 0.3993, 0.4868, 0.2367], ["Si", 0.3313, 0.1632, 0.0586], ["Ga", 0.3539, 0.3339, 0.2673], ["Si", 0.7377, 0.3236, 0.0167], ["Si", 0.5426, 0.0072, 0.6409], ["Si", 0.3867, 0.1925, 0.6154], ["Si", 0.3389, 0.568, 0.136], ["N", 0.6159, 0.922, 0.5545], ["O", 0.0221, 0.1508, 0.1381], ["N", 0.8792, 0.5123, 0.2497], ["Si", 0.7493, 0.528, 0.1806], ["O", 0.0925, 0.1757, 0.4245], ["O", 0.381, 0.1759, 0.7518], ["O", 0.7958, 0.1601, 0.8102], ["O", 0.5421, 0.7471, 0.9803], ["Si", 0.8773, 0.1436, 0.9189], ["O", 0.3736, 0.3261, 0.5896], ["Si", 0.631, 0.1967, 0.5252], ["O", 0.707, 0.5251, 0.4609], ["N", 0.1293, 0.7134, 0.9237], ["N", 0.836, 0.2187, 0.0383], ["O", 0.6385, 0.9021, 0.3225], ["Si", 0.5898, 0.1298, 0.0527], ["Si", 0.7629, 0.0806, 0.7047], ["Si", 0.3925, 0.4956, 0.8924], ["Si", 0.7622, 0.9371, 0.9894], ["O", 0.3285, 0.7532, 0.999], ["Si", 0.3008, 0.2566, 0.8259], ["O", 0.7017, 0.644, 0.8628], ["O", 0.7045, 0.458, 0.678], ["O", 0.6402, 0.0262, 0.7379], ["O", 0.4506, 0.898, 0.122], ["Si", 0.4174, 0.7995, 0.6993], ["O", 0.0202, 0.8764, 0.7928], ["Si", 0.3024, 0.8556, 0.401], ["Si", 0.4442, 0.7722, 0.0704], ["Si", 0.2667, 0.7128, 0.8831], ["O", 0.2905, 0.8926, 0.2699], ["N", 0.9952, 0.834, 0.5717], ["O", 0.4696, 0.6204, 0.3957], ["O", 0.3688, 0.3707, 0.8502], ["N", 0.5243, 0.5388, 0.8644], ["Si", 0.529, 0.1574, 0.2976], ["Ga", 0.6639, 0.4768, 0.8211], ["O", 0.7658, 0.6307, 0.0913], ["Si", 0.5657, 0.6759, 0.8659], ["O", 0.2097, 0.5991, 0.1502], ["O", 0.6249, 0.3303, 0.5142], ["O", 0.8702, 0.0116, 0.956], ["N", 0.2612, 0.34, 0.384], ["O", 0.4924, 0.2822, 0.3072], ["O", 0.8732, 0.28, 0.2486], ["Si", 0.6398, 0.4589, 0.5605], ["O", 0.1448, 0.3655, 0.5441], ["N", 0.5436, 0.7564, 0.7507], ["O", 0.6151, 0.1269, 0.1918], ["Si", 0.1253, 0.3062, 0.4176], ["Si", 0.9168, 0.7258, 0.6292], ["O", 0.3003, 0.1233, 0.5441], ["O", 0.7237, 0.4092, 0.1209], ["Ga", 0.7118, 0.0257, 0.2872], ["O", 0.4589, 0.1211, 0.0306], ["O", 0.9966, 0.6694, 0.7286], ["N", 0.0785, 0.0543, 0.6546], ["O", 0.0408, 0.3808, 0.3412], ["O", 0.2832, 0.0511, 0.1199], ["Si", 0.9344, 0.6472, 0.2801], ["Ga", 0.1034, 0.6735, 0.0745], ["O", 0.7431, 0.1546, 0.5896], ["Si", 0.4987, 0.5866, 0.2688], ["Ga", 0.0987, 0.7804, 0.4624], ["Si", 0.2782, 0.3923, 0.5163], ["Si", 0.8592, 0.7284, 0.0646], ["O", 0.3651, 0.4972, 0.0257], ["O", 0.6315, 0.1357, 0.3932], ["N", 0.0069, 0.1934, 0.8911], ["Si", 0.3656, 0.9759, 0.1969], ["Si", 0.4232, 0.599, 0.5241], ["O", 0.7565, 0.3935, 0.9043], ["N", 0.4369, 0.6704, 0.1696], ["Si", 0.0176, 0.7478, 0.842], ["N", 0.8006, 0.766, 0.7017], ["N", 0.8997, 0.7295, 0.9247], ["O", 0.2677, 0.1904, 0.9422], ["O", 0.4304, 0.9353, 0.6751], ["O", 0.4414, 0.8571, 0.42], ["Ga", 0.1603, 0.0745, 0.5198], ["Si", 0.7584, 0.6497, 0.4459], ["O", 0.7954, 0.8494, 0.0885], ["O", 0.863, 0.9926, 0.6831], ["O", 0.6516, 0.7361, 0.474], ["Si", 0.8924, 0.1709, 0.1692], ["O", 0.3058, 0.5888, 0.8424], ["O", 0.3216, 0.2723, 0.1342], ["Si", 0.7872, 0.7506, 0.8403], ["Si", 0.9562, 0.3898, 0.2364], ["O", 0.6591, 0.0208, 0.0166], ["O", 0.3112, 0.5239, 0.5257], ["O", 0.6219, 0.2511, 0.0055], ["O", 0.021, 0.3869, 0.1131], ["O", 0.3073, 0.7934, 0.781], ["N", 0.9717, 0.7047, 0.1492]]}, "structure_after_r2scan": {"lattice_angstrom": [[11.741, 0.475, 0.15], [0.475, 11.755, -0.043], [0.15, -0.043, 12.036]], "sites_fractional": [["O", 0.5235, 0.5374, 0.5875], ["O", 0.2635, 0.9591, 0.4801], ["O", 0.879, 0.6294, 0.5378], ["N", 0.4997, 0.1466, 0.5913], ["O", 0.3868, 0.7325, 0.5928], ["Si", 0.9904, 0.9356, 0.6606], ["Ga", 0.6548, 0.7971, 0.6466], ["O", 0.8188, 0.6824, 0.3374], ["O", 0.4403, 0.0627, 0.2852], ["O", 0.2438, 0.7514, 0.4139], ["O", 0.1621, 0.282, 0.7774], ["O", 0.6994, 0.8463, 0.8866], ["Si", 0.5921, 0.8534, 0.4322], ["O", 0.6349, 0.5586, 0.2521], ["Ga", 0.0851, 0.155, 0.7498], ["O", 0.8556, 0.0463, 0.2232], ["Ga", 0.0651, 0.2275, 0.0111], ["O", 0.0434, 0.6505, 0.3554], ["O", 0.4042, 0.4958, 0.2447], ["Si", 0.3184, 0.1853, 0.078], ["Ga", 0.368, 0.3424, 0.2739], ["Si", 0.7415, 0.3165, 0.0185], ["Si", 0.5354, 0.0123, 0.641], ["Si", 0.3743, 0.2115, 0.6442], ["Si", 0.3434, 0.5766, 0.1434], ["N", 0.6104, 0.9214, 0.5525], ["O", 0.0355, 0.1228, 0.1194], ["N", 0.8915, 0.5037, 0.2337], ["Si", 0.7555, 0.5275, 0.1782], ["O", 0.1111, 0.185, 0.4233], ["O", 0.3793, 0.1976, 0.7811], ["O", 0.7928, 0.1524, 0.8062], ["O", 0.5275, 0.7303, 0.9739], ["Si", 0.8765, 0.1272, 0.9122], ["O", 0.3603, 0.3479, 0.617], ["Si", 0.6141, 0.1983, 0.5226], ["O", 0.7182, 0.5127, 0.4663], ["N", 0.1237, 0.732, 0.9299], ["N", 0.8322, 0.1973, 0.0367], ["O", 0.6595, 0.888, 0.3205], ["Si", 0.5832, 0.1417, 0.0527], ["Si", 0.7548, 0.0808, 0.6994], ["Si", 0.3916, 0.5022, 0.9004], ["Si", 0.7437, 0.9379, 0.9696], ["O", 0.3151, 0.7804, 0.0128], ["Si", 0.2765, 0.2736, 0.845], ["O", 0.7009, 0.6273, 0.856], ["O", 0.7065, 0.434, 0.6721], ["O", 0.6341, 0.0269, 0.735], ["O", 0.4588, 0.9049, 0.1186], ["Si", 0.4094, 0.8111, 0.7032], ["O", 0.0127, 0.8744, 0.7832], ["Si", 0.3166, 0.8627, 0.3988], ["Si", 0.4397, 0.7776, 0.072], ["Si", 0.2639, 0.7397, 0.8947], ["O", 0.2959, 0.9001, 0.2697], ["N", 0.0003, 0.8157, 0.5677], ["O", 0.4708, 0.6216, 0.4019], ["O", 0.3268, 0.3929, 0.8699], ["N", 0.5247, 0.523, 0.8545], ["Si", 0.5436, 0.1463, 0.292], ["Ga", 0.6695, 0.455, 0.8154], ["O", 0.7602, 0.6392, 0.0961], ["Si", 0.5591, 0.6623, 0.8571], ["O", 0.2093, 0.6091, 0.1521], ["O", 0.6028, 0.3347, 0.5059], ["O", 0.861, 0.991, 0.9388], ["N", 0.2854, 0.3377, 0.4002], ["O", 0.5115, 0.2752, 0.2636], ["O", 0.8946, 0.2682, 0.2384], ["Si", 0.6382, 0.4538, 0.5598], ["O", 0.137, 0.3907, 0.5331], ["N", 0.5372, 0.7503, 0.7471], ["O", 0.6249, 0.097, 0.1813], ["Si", 0.1415, 0.3147, 0.4128], ["Si", 0.9223, 0.7133, 0.6331], ["O", 0.2645, 0.1565, 0.6066], ["O", 0.7336, 0.4117, 0.1155], ["Ga", 0.7364, 0.9658, 0.2233], ["O", 0.4487, 0.1487, 0.038], ["O", 0.0018, 0.662, 0.7367], ["N", 0.0702, 0.0466, 0.6413], ["O", 0.0677, 0.3767, 0.3145], ["O", 0.282, 0.0681, 0.1324], ["Si", 0.9403, 0.6339, 0.2742], ["Ga", 0.1024, 0.6913, 0.0777], ["O", 0.7278, 0.1614, 0.5919], ["Si", 0.5005, 0.594, 0.274], ["Ga", 0.0964, 0.75, 0.4536], ["Si", 0.2756, 0.4078, 0.5249], ["Si", 0.8509, 0.732, 0.0665], ["O", 0.3846, 0.5065, 0.0346], ["O", 0.6215, 0.1338, 0.4], ["N", 0.0092, 0.1608, 0.8846], ["Si", 0.3699, 0.9845, 0.2012], ["Si", 0.4189, 0.6104, 0.5287], ["O", 0.7656, 0.3761, 0.9023], ["N", 0.4349, 0.68, 0.1756], ["Si", 0.0127, 0.7509, 0.8433], ["N", 0.7986, 0.7572, 0.7027], ["N", 0.8915, 0.7302, 0.9268], ["O", 0.2394, 0.213, 0.9671], ["O", 0.4255, 0.9466, 0.6834], ["O", 0.4585, 0.8433, 0.4042], ["Ga", 0.1699, 0.081, 0.5229], ["Si", 0.7715, 0.6341, 0.4545], ["O", 0.7705, 0.8638, 0.0892], ["O", 0.8548, 0.9842, 0.6655], ["O", 0.6621, 0.729, 0.4833], ["Si", 0.9053, 0.1539, 0.1595], ["O", 0.3176, 0.6146, 0.8573], ["O", 0.2978, 0.2964, 0.1519], ["Si", 0.7789, 0.736, 0.8387], ["Si", 0.9754, 0.3738, 0.2165], ["O", 0.6417, 0.0345, 0.9847], ["O", 0.3056, 0.541, 0.5281], ["O", 0.6154, 0.2661, 0.0193], ["O", 0.033, 0.3615, 0.0913], ["O", 0.2996, 0.8168, 0.7906], ["N", 0.9628, 0.7127, 0.1523]]}, "run_times": ["r²SCAN and HSE06 on the channel's crystal in our DFT code (8 atoms): 8 s on 16 vCPUs (Intel Xeon).", "melt, quench and vibrations of the glass with PET-MAD, 6 runs (120 atoms): 1,147 to 1,505 s each on 4 vCPUs (Intel Xeon).", "r²SCAN relaxation of the glass in our DFT code, 6 runs (120 atoms): 167 to 395 s each on 16 vCPUs (AMD EPYC).", "levels of the glass in our DFT code, once with HSE06 and twice with dielectric-dependent PBE0, 6 runs (120 atoms): 233 to 493 s each on 16 vCPUs (AMD EPYC, Intel Xeon).", "melt and quench of the insulator on the channel with PET-MAD, 10 runs (288 atoms): 742 to 2,166 s each on 16 vCPUs (AMD EPYC, Intel Xeon).", "r²SCAN relaxation of the stack in our DFT code, 10 runs (384 atoms): 125 to 421 s each on 16 vCPUs (AMD EPYC, Intel Xeon)."]}